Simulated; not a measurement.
{"material": "amorphous SiO₂/largely crystalline HfO₂ with an oxide layer of 75% Ge and 25% Zr", "family": "dipole layers between amorphous silica and largely crystalline hafnia", "design": {"dopant": "Zr", "codopant": "Ge", "share": 75}, "added_cations_1e14_per_cm2": {"Ge": 5.44, "Zr": 1.81}, "method": "Learned potentials made this structure. NEP89 quenched the two films, and PET-MAD relaxed them, and then, with every mass set to 25 u, melted the middle of the stack at 5000 K, held it at 3200 K for 4.5 ps, cooled it to 1400 K in 9 ps and then to 100 K, and relaxed it. r²SCAN at 500 eV (PAW, Γ point, dipole correction) then relaxed it for up to 12 steps, towards 0.12 eV/Å. Atoms tagged 0 stayed where the potentials put them, and those tagged 2 moved as one body. The undoped stacks' and crystalline oxides' values were calculated beforehand in the DFT code, with the same PAW files. A threshold shift is the vacuum step of a blank, which is the same stack with a layer of HfO₂, less this stack's.", "check_against_measurements": "This method missed its check: for six elements, differences between mean shifts were 0.32 V off, where 0.25 was allowed and predicting no change gives 0.44. That supports a large change's direction, and not its size. The other quantities are unchecked. No measured shift was compared for Ge. No measured shift was compared for Zr.", "limits": "There is no silicon channel, gate metal or fixed charge, and the layer was put at the interface by hand. The potentials have no explicit long-range electrostatics. PET-MAD's energies favour large dipoles more than r²SCAN's do, so it probably exaggerates differences between layers. The slab's free faces can set its gap. The melt's height is fixed by an assumed volume for each oxide, which the added thickness mostly repeats.", "note": "This is one small glass. Its step scatters from glass to glass by 0.6 to 1.2 V, depending on the layer, so only the mean of many is a prediction. A state's shares are as the DFT code divides it among the atoms, and another division would give other shares.", "zero_of_the_shifts": "The blank only adds HfO₂ to HfO₂, which should shift nothing, yet its vacuum step lies 0.26 ± 0.05 V from that of the stack with no layer, for an unknown cause. So the zero of these shifts is unsure by about that much, and those from the blank were mostly more negative than the measured ones. This layer's mean shift is negative from the blank and positive from the stack with no layer, so the calculation doesn't show which way it moves a threshold.", "threshold_shift_of_all_cells_V": {"mean": -0.076, "standard_error": 0.07, "cells": 124, "mean_from_the_stack_with_no_layer": 0.179}, "r2SCAN": {"vacuum_step_hafnia_less_silica_eV": -2.221, "slab_gap_eV": 4.248, "highest_filled_state_shares": {"O": 0.95, "Si": 0.0, "Hf": 0.02, "Ge": 0.02, "Zr": 0.0}, "lowest_empty_state_shares": {"O": 0.45, "Si": 0.01, "Hf": 0.31, "Ge": 0.05, "Zr": 0.18}, "threshold_shift_V": 0.325, "largest_force_left_eV_per_angstrom": 0.109, "dopants": {"Ge": {"effective_coordination_number": 3.94, "oxygen_bond_angstrom": 1.757, "share_of_its_oxygens_on_Si": 0.29, "share_of_its_oxygens_on_Hf": 0.57}, "Zr": {"effective_coordination_number": 5.2, "oxygen_bond_angstrom": 2.081, "share_of_its_oxygens_on_Si": 0.08, "share_of_its_oxygens_on_Hf": 0.83}}, "Si_O_Si_bridges": 44, "oxygens_on_one_Si": 8, "O_O_bonds": 0}, "structure_from_the_learned_potentials": {"cell_angstrom": [10.5, 10.5, 29.0], "elements": "O O O O Si Si O Si Si Si Si O O Si O O O O Si O O O Si O O O Si Si O Si Si Si Si O O O O Si O O O Si O Si O O O O Si O O O O O O Si Si O Si O O O O O Si O O O O Si O O Hf O O O O O O O O O O O O O O Hf O Hf O Hf O O Hf O O O O O Hf Hf O Hf O O O O O Hf O Hf Hf Hf O Hf O Hf O Hf O O O O O O Hf Hf Hf O Hf O O O Hf Hf Hf O O O O Hf Hf O O Ge Ge O O O O Ge Ge O Zr O Ge O O Ge O O Zr O O O O O", "tags": "111001101011111101001001001001000101011101111011100000110100111010100101112111121122211222112212121121212222222112221212121211122212112121121112111111111111111111111111", "positions_angstrom": [[1.741, 3.248, 10.417], [0.034, 6.533, 13.185], [1.59, 4.35, 13.027], [1.158, 9.436, 7.184], [10.282, 9.322, 7.991], [7.707, 7.184, 11.34], [3.319, 0.09, 12.644], [3.871, 9.848, 6.499], [1.196, 1.77, 10.73], [7.702, 5.45, 6.45], [3.655, 0.276, 9.367], [4.316, 6.564, 10.735], [1.116, 5.754, 10.889], [9.101, 6.428, 13.936], [4.66, 8.223, 12.651], [9.515, 3.039, 12.735], [6.388, 6.367, 6.251], [0.868, 9.227, 11.974], [8.786, 3.986, 8.843], [4.925, 8.612, 6.329], [10.293, 4.525, 9.012], [4.45, 1.598, 8.82], [5.206, 7.167, 7.012], [8.848, 9.858, 12.036], [5.641, 7.363, 8.577], [8.546, 9.056, 5.411], [4.144, 6.728, 12.336], [4.771, 2.083, 7.307], [7.656, 3.997, 5.716], [1.207, 4.62, 9.746], [1.164, 9.407, 5.573], [3.706, 4.853, 7.907], [9.131, 0.048, 5.814], [4.961, 4.856, 8.97], [3.899, 6.18, 6.971], [8.248, 3.643, 10.31], [9.299, 10.493, 7.443], [8.905, 2.54, 11.309], [6.03, 10.423, 12.5], [5.006, 5.576, 13.072], [9.624, 7.906, 7.53], [9.955, 9.065, 11.125], [2.61, 6.732, 12.801], [7.634, 0.312, 12.589], [4.522, 9.876, 10.404], [0.422, 7.996, 5.165], [2.194, 0.74, 9.941], [6.931, 6.026, 10.497], [5.519, 6.195, 9.705], [3.931, 3.467, 7.075], [6.352, 2.299, 7.175], [4.395, 0.877, 6.264], [0.125, 0.099, 5.107], [2.744, 9.601, 5.314], [5.951, 8.978, 15.731], [1.671, 10.379, 12.842], [9.46, 7.758, 5.895], [9.21, 7.622, 10.882], [7.792, 2.586, 6.521], [8.871, 6.288, 5.674], [8.995, 7.612, 15.014], [7.685, 1.541, 11.56], [6.703, 8.445, 11.085], [8.246, 1.367, 5.532], [5.38, 9.236, 11.614], [8.867, 2.793, 7.732], [1.182, 1.325, 12.287], [2.251, 5.004, 8.606], [7.91, 5.144, 8.056], [1.303, 5.85, 12.485], [3.472, 9.816, 8.087], [10.357, 9.489, 9.601], [1.58, 5.945, 17.545], [8.539, 7.437, 17.988], [1.455, 9.507, 23.89], [0.512, 7.945, 17.098], [0.326, 9.584, 19.432], [4.739, 0.773, 15.031], [5.591, 6.029, 19.758], [6.697, 6.009, 23.893], [3.258, 9.554, 20.113], [3.686, 6.834, 16.191], [1.769, 7.757, 22.073], [9.512, 9.512, 23.84], [9.509, 6.016, 23.848], [6.092, 1.051, 17.59], [0.931, 0.792, 16.966], [5.55, 0.759, 23.461], [4.3, 4.266, 21.88], [8.142, 6.012, 22.371], [6.133, 6.238, 16.651], [4.139, 7.556, 19.804], [4.299, 0.759, 21.875], [7.025, 4.261, 22.077], [7.045, 2.527, 18.522], [7.024, 0.76, 22.077], [3.136, 5.887, 20.363], [4.255, 6.019, 23.838], [8.421, 6.099, 20.224], [0.156, 2.468, 19.332], [5.553, 4.261, 23.465], [4.197, 1.013, 19.707], [7.023, 7.761, 22.079], [4.512, 5.016, 16.495], [1.772, 0.759, 22.073], [9.552, 0.76, 21.887], [9.511, 2.51, 23.842], [6.698, 9.511, 23.893], [1.77, 4.263, 22.067], [2.887, 9.508, 22.357], [4.256, 9.512, 23.83], [9.552, 0.776, 19.788], [10.192, 2.414, 17.064], [0.307, 0.759, 23.468], [9.551, 4.263, 21.888], [5.549, 7.76, 23.465], [8.283, 4.261, 18.354], [0.308, 4.26, 23.468], [8.403, 2.561, 15.883], [0.305, 7.758, 23.471], [8.725, 1.345, 18.059], [1.454, 6.005, 23.891], [8.429, 9.489, 20.247], [1.454, 2.512, 23.884], [5.698, 4.112, 18.036], [3.147, 0.709, 18.09], [4.344, 4.278, 19.752], [2.89, 6.01, 22.36], [8.14, 9.511, 22.369], [4.257, 2.511, 23.829], [9.865, 4.372, 19.621], [6.698, 2.51, 23.889], [2.769, 2.242, 14.505], [9.058, 5.051, 14.763], [8.142, 2.51, 22.367], [9.58, 7.8, 19.769], [2.889, 2.512, 22.355], [3.099, 2.567, 20.221], [8.231, 2.396, 20.284], [9.552, 7.757, 21.887], [0.386, 6.154, 19.363], [1.968, 9.475, 18.292], [6.906, 0.179, 15.92], [4.299, 7.759, 21.877], [7.894, 6.652, 12.864], [8.723, 3.372, 14.322], [1.7, 3.674, 14.602], [0.31, 4.339, 17.64], [8.592, 9.797, 16.553], [2.541, 7.58, 18.558], [7.201, 3.671, 13.417], [4.679, 8.222, 16.607], [5.535, 3.974, 13.506], [4.979, 3.737, 15.126], [7.05, 5.941, 18.35], [7.766, 0.636, 14.144], [4.191, 1.365, 13.489], [3.211, 4.806, 18.114], [0.225, 2.928, 15.136], [9.339, 8.261, 16.567], [4.744, 2.7, 12.539], [5.217, 8.297, 18.297], [2.63, 0.591, 15.839], [1.506, 10.215, 14.426], [2.276, 4.849, 15.763], [10.094, 1.826, 10.412], [3.187, 9.287, 16.509], [5.588, 2.456, 19.913]]}, "structure_after_r2SCAN": {"cell_angstrom": [10.5, 10.5, 29.0], "elements": "O O O O Si Si O Si Si Si Si O O Si O O O O Si O O O Si O O O Si Si O Si Si Si Si O O O O Si O O O Si O Si O O O O Si O O O O O O Si Si O Si O O O O O Si O O O O Si O O Hf O O O O O O O O O O O O O O Hf O Hf O Hf O O Hf O O O O O Hf Hf O Hf O O O O O Hf O Hf Hf Hf O Hf O Hf O Hf O O O O O O Hf Hf Hf O Hf O O O Hf Hf Hf O O O O Hf Hf O O Ge Ge O O O O Ge Ge O Zr O Ge O O Ge O O Zr O O O O O", "tags": "111001101011111101001001001001000101011101111011100000110100111010100101112111121122211222112212121121212222222112221212121211122212112121121112111111111111111111111111", "positions_angstrom": [[1.723, 3.252, 10.424], [0.012, 6.57, 13.177], [1.544, 4.366, 13.057], [1.158, 9.436, 7.184], [10.282, 9.322, 7.991], [7.687, 7.191, 11.327], [3.247, 0.041, 12.734], [3.871, 9.848, 6.499], [1.182, 1.77, 10.722], [7.702, 5.45, 6.45], [3.647, 0.282, 9.364], [4.297, 6.553, 10.727], [1.106, 5.752, 10.896], [9.077, 6.443, 13.92], [4.661, 8.206, 12.641], [9.466, 3.029, 12.75], [6.388, 6.367, 6.251], [0.829, 9.236, 11.969], [8.786, 3.986, 8.843], [4.925, 8.612, 6.329], [10.29, 4.525, 9.019], [4.45, 1.598, 8.82], [5.206, 7.167, 7.012], [8.825, 9.864, 12.06], [5.641, 7.363, 8.577], [8.546, 9.056, 5.411], [4.118, 6.725, 12.324], [4.771, 2.083, 7.307], [7.656, 3.997, 5.716], [1.203, 4.627, 9.746], [1.164, 9.407, 5.573], [3.706, 4.853, 7.907], [9.131, 0.048, 5.814], [4.959, 4.855, 8.97], [3.899, 6.18, 6.971], [8.241, 3.634, 10.307], [9.299, 10.493, 7.443], [8.88, 2.528, 11.313], [6.016, 10.394, 12.525], [4.936, 5.555, 13.081], [9.624, 7.906, 7.53], [9.919, 9.078, 11.121], [2.586, 6.747, 12.799], [7.607, 0.314, 12.619], [4.494, 9.9, 10.433], [0.422, 7.996, 5.165], [2.183, 0.746, 9.935], [6.915, 6.02, 10.502], [5.51, 6.195, 9.702], [3.931, 3.467, 7.075], [6.352, 2.299, 7.175], [4.395, 0.877, 6.264], [0.125, 0.099, 5.107], [2.744, 9.601, 5.314], [5.727, 8.876, 15.71], [1.594, 10.383, 12.859], [9.46, 7.758, 5.895], [9.187, 7.633, 10.872], [7.792, 2.586, 6.521], [8.871, 6.288, 5.674], [8.942, 7.601, 15.022], [7.655, 1.539, 11.583], [6.685, 8.447, 11.056], [8.246, 1.367, 5.532], [5.373, 9.231, 11.61], [8.867, 2.793, 7.732], [1.18, 1.347, 12.284], [2.251, 5.004, 8.606], [7.91, 5.144, 8.056], [1.278, 5.867, 12.49], [3.472, 9.816, 8.087], [10.338, 9.498, 9.602], [1.449, 5.932, 17.559], [8.374, 7.363, 18.005], [1.224, 9.454, 23.928], [0.338, 7.967, 17.15], [0.108, 9.548, 19.479], [4.64, 0.742, 15.076], [5.386, 5.983, 19.786], [6.466, 5.955, 23.93], [3.011, 9.501, 20.166], [3.479, 6.776, 16.29], [1.538, 7.703, 22.111], [9.282, 9.458, 23.878], [9.278, 5.963, 23.885], [5.976, 1.014, 17.516], [0.749, 0.762, 17.037], [5.319, 0.706, 23.499], [4.069, 4.213, 21.918], [7.911, 5.959, 22.408], [5.957, 6.201, 16.707], [3.934, 7.506, 19.837], [4.069, 0.706, 21.912], [6.794, 4.208, 22.115], [6.862, 2.458, 18.525], [6.793, 0.707, 22.114], [2.926, 5.834, 20.397], [4.025, 5.966, 23.876], [8.226, 6.054, 20.255], [-0.072, 2.471, 19.418], [5.323, 4.207, 23.502], [3.941, 0.962, 19.769], [6.793, 7.708, 22.117], [4.363, 4.968, 16.524], [1.542, 0.706, 22.11], [9.321, 0.707, 21.924], [9.28, 2.457, 23.879], [6.468, 9.458, 23.93], [1.539, 4.21, 22.105], [2.657, 9.455, 22.394], [4.026, 9.458, 23.867], [9.336, 0.756, 19.813], [10.02, 2.424, 17.088], [0.076, 0.705, 23.505], [9.32, 4.21, 21.925], [5.318, 7.707, 23.503], [8.123, 4.194, 18.406], [0.077, 4.206, 23.506], [8.304, 2.649, 15.892], [0.074, 7.704, 23.509], [8.578, 1.322, 18.058], [1.223, 5.952, 23.929], [8.201, 9.445, 20.283], [1.223, 2.459, 23.922], [5.533, 4.07, 18.076], [2.973, 0.646, 18.115], [4.143, 4.223, 19.785], [2.659, 5.957, 22.397], [7.909, 9.457, 22.406], [4.026, 2.458, 23.866], [9.705, 4.399, 19.652], [6.467, 2.457, 23.926], [2.697, 2.226, 14.549], [9.072, 5.053, 14.726], [7.911, 2.457, 22.405], [9.368, 7.785, 19.803], [2.658, 2.459, 22.392], [2.862, 2.531, 20.261], [7.941, 2.247, 20.318], [9.321, 7.704, 21.924], [0.206, 6.17, 19.403], [1.74, 9.432, 18.317], [6.673, 0.093, 15.862], [4.068, 7.706, 21.914], [7.871, 6.677, 12.857], [8.646, 3.388, 14.311], [1.603, 3.644, 14.61], [0.166, 4.34, 17.695], [8.342, 9.726, 16.593], [2.352, 7.548, 18.584], [7.142, 3.73, 13.415], [4.452, 8.197, 16.642], [5.468, 3.96, 13.518], [4.916, 3.73, 15.141], [6.867, 5.869, 18.391], [7.7, 0.643, 14.182], [4.081, 1.356, 13.55], [3.05, 4.771, 18.153], [0.165, 2.862, 15.173], [9.158, 8.232, 16.602], [4.694, 2.653, 12.585], [4.982, 8.293, 18.334], [2.42, 0.578, 15.881], [1.323, 10.254, 14.438], [2.165, 4.783, 15.806], [10.075, 1.812, 10.426], [2.975, 9.26, 16.512], [5.345, 2.37, 19.882]]}, "run_times": ["melt and quench of 2 cells with the learned potential PET-MAD, 64 runs (168 atoms): 2,061 to 5,232 s each on 4 vCPUs (AMD EPYC, Intel Xeon).", "r²SCAN relaxation, 128 runs (168 atoms): 105 to 713 s each on 16 vCPUs (AMD EPYC, Intel Xeon).", "HSE06 single point, 3 runs (168 atoms): 410 to 518 s each on 16 vCPUs (AMD EPYC)."]}